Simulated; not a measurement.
{"formula": "WRhIr4", "space_group": "Cmmm", "property": "relaxed structure and formation energy", "method": {"name": "r²SCAN", "program": "dft", "known_error": "On alloys and other crystals with few anions or none in our tests, it missed measured formation enthalpies by 0.05 eV per atom and volumes by 1.5% on average. Its competing phases and elements may have used any of our builds. Put on one zero, their energies agreed within 0.13 meV per atom in nine of ten, but about one magnetic run in fifty ended in another state."}, "notes": ["A learned potential took the relaxation's first steps, and DFT finished it. No distortion of lower symmetry was looked for, except any that an order of spins or orbitals brings, so the crystal may be unstable against one.", "The values with spin–orbit coupling rest on a further run, with no atom moved. All the others leave it out.", "The hull is built from a list of measured and predicted phases of these elements, in the same method. Most of those were relaxed by a learned potential and then loosely by DFT, which in a few left the potential's cell as it was.", "In our tests the cohesive energies of 22 transition metals missed by 0.4 eV per atom on average, and a compound carries its elements' errors in proportion.", "The states at the Fermi level are averaged over about 0.1 eV.", "A label such as Ir1 counts that element's sites, in the structure's order.", "The formation energy is relative to bcc W, fcc Rh and fcc Ir.", "Our list of phases has no other structure of this formula, so none was compared."], "structure": {"cell": {"a": 3.856, "b": 11.497, "c": 3.879}, "sites": [["W", "2a", 0, 0, 0], ["Rh", "2c", 0.5, 0, 0.5], ["Ir", "4i", 0, 0.3405, 0], ["Ir", "4j", 0, 0.1669, 0.5]], "relaxed_in": "r²SCAN", "before_relaxation": {"source": "a calculated one from the Alexandria database", "space_group": "Cmmm", "cell": {"a": 3.887, "b": 11.606, "c": 3.904}, "sites": [["W", "2a", 0, 0, 0], ["Rh", "2c", 0.5, 0, 0.5], ["Ir", "4i", 0, 0.3401, 0], ["Ir", "4j", 0, 0.1673, 0.5]]}}, "values": {"formation_energy_eV_per_atom": -0.228, "energy_above_hull_meV_per_atom": 26, "cohesive_energy_eV_per_atom": 7.21, "band_gap_eV": 0.0, "states_at_fermi_level_per_eV_per_atom": 0.56, "unenhanced_sommerfeld_coefficient_mJ_per_K2_per_mol_of_atoms": 1.33, "density_g_per_cm3": 20.39, "volume_Å3_per_atom": 14.33, "magnetic_order": "none", "formation_energy_with_spin_orbit_eV_per_atom": -0.226, "band_gap_with_spin_orbit_eV": 0.0, "states_at_fermi_level_with_spin_orbit_per_eV_per_atom": 0.61, "dimensions_of_bonding": 3, "is_polar": false, "nearest_neighbours_Å": {"W–Ir": 2.66, "Rh–Ir": 2.67, "Ir–Ir": 2.71}, "neighbours": {"W": "8 Ir (4 at 2.66 and 4 at 2.73 Å) and 4 Rh at 2.73 Å [cuboctahedron]", "Rh": "8 Ir (4 at 2.67 and 4 at 2.72 Å) and 4 W at 2.73 Å [cuboctahedron]", "Ir1": "2 W at 2.66 Å, 2 Rh at 2.67 Å and 8 Ir (4 at 2.74, 2 at 2.78 and 2 at 2.84 Å) [cuboctahedron]", "Ir2": "8 Ir (2 at 2.71, 4 at 2.74 and 2 at 2.78 Å), 2 Rh at 2.72 Å and 2 W at 2.73 Å [cuboctahedron]"}, "shortest_distances_of_other_pairs_Å": {"W–W": 3.86, "Rh–Rh": 3.86}, "lowest_mixture_of_other_formulas": [{"formula": "WIr3", "space_group": "P6_3/mmc", "share_of_atoms": 0.667, "formation_energy_eV_per_atom": -0.367, "structure_is_from": "the Materials Project"}, {"formula": "Rh4Ir5", "space_group": "I4/mmm", "share_of_atoms": 0.25, "formation_energy_eV_per_atom": -0.028, "structure_is_from": "OQMD"}, {"formula": "Rh2Ir", "space_group": "Immm", "share_of_atoms": 0.083, "formation_energy_eV_per_atom": -0.025, "structure_is_from": "Alexandria"}], "energy_above_that_mixture_meV_per_atom": 26}, "notes_on_the_results": {"notes": ["No lower state came from starting with parallel spins."]}, "run_times": {"relaxation_and_ground_state": ["The learned potential PET-MAD, first guess at the structure, which DFT may not use (6 atoms): 12 s on 4 vCPUs (AMD EPYC).", "r²SCAN single point, 5 runs (6 atoms): from 9 s (120 k-points, spin-polarised) to 13 s (972 k-points) on 4 vCPUs (AMD EPYC), summing to 54 s.", "r²SCAN relaxation (6 atoms, 480 k-points, 6 steps): 17 s on 4 vCPUs (Intel Xeon).", "r²SCAN relaxation (6 atoms, 972 k-points, 5 steps): 11 s on 16 vCPUs (AMD EPYC).", "r²SCAN single point with band energies (6 atoms, 540 k-points, bands at 375 k-points): 9 s on 16 vCPUs (AMD EPYC).", "r²SCAN single point with density of states (6 atoms, 288 k-points, 2,304-point k-mesh for the density of states): 11 s on 4 vCPUs (AMD EPYC).", "r²SCAN+SOC single point with density of states (6 atoms, 288 k-points, 2,304-point k-mesh for the density of states): 23 s on 16 vCPUs (AMD EPYC).", "Together these used 18 vCPU-minutes."]}}